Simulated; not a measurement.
{"formula": "Ba2BiSbO6", "space_group": "R-3", "property": "lattice thermal conductivity", "of": {"temperature_K": 300}, "method": {"name": "the phonons' Boltzmann equation by relaxation times, with three-phonon and isotope scattering, and wave-like tunnelling between branches, on forces from r²SCAN", "program": "The DFT code and phono3py 4.13, with our own scripts for the force constants", "known_error": "In our tests near 300 K, some in PBEsol, crystals that were too anharmonic for this method or had imaginary modes came out at 0.3 to 4 times the measured value."}, "notes": ["Wavevectors q are in the reciprocal axes of the conventional cell.", "The vibrations are calculated without spin–orbit coupling, which can shift them with such heavy atoms.", "The remaining notes are on the crystal's structure and ground state.", "With spin–orbit coupling a gap in r²SCAN is usually too narrow, so it needn't be nearer the real one than the gap without."], "caution": "Some of these results are doubtful; see the notes after them.", "values": {"conductivity_W_per_m_K": null}, "structure": {"cell": {"a": 6.08, "c": 14.73}, "sites": [["Ba", "6c", 0, 0, 0.251], ["Bi", "3a", 0, 0, 0], ["Sb", "3b", 0, 0, 0.5], ["O", "18f", 0.027, 0.4679, 0.2448]], "relaxed_in": "r²SCAN", "starting_structure": "a measured one from the Crystallography Open Database"}, "ground_state": {"method": "r²SCAN", "program": "dft", "energy_above_hull_meV_per_atom": 0, "magnetic_order": "none"}, "notes_on_the_results": {"notes": ["The conductivity isn't settled, since the fitted force constants give imaginary phonons, among them one of 21i cm⁻¹ at q = (1/9, 0, 0) (in the Brillouin zone of R-3), with 62% of its kinetic energy on O, 21% on Ba and 11% on Bi, so the crystal may be unstable at 0 K in this method, though the error from the fit or the k-points can be as large in a soft mode.", "With the imaginary modes simply left out, phono3py gives 1.2 W/(m K) at 300 K, as a mean over directions. That is by relaxation times and tunnelling, and without four-phonon scattering. It may be far off, and counts as no value. In our test in DFT, five real crystals with modes of up to 110i cm⁻¹ came out at 0.3 to 1.9 times their measured conductivities.", "A separate calculation of its harmonic spectrum, by frozen waves, found no imaginary mode at its own wavevectors.", "The remaining notes are on the crystal's structure and ground state.", "Without spin–orbit coupling, a wide gap in r²SCAN of an oxide of Bi is typically within about 10% of the measured edge of absorption."]}, "run_times": {"this_property": ["Drawing of randomly displaced supercells: 1 s on 4 vCPUs (AMD EPYC).", "r²SCAN single point, 124 runs: from 8 s (30 atoms, 4 k-points) to 28 s (40 atoms, 2×2×2 k-mesh) on 4 vCPUs (AMD EPYC), summing to 34 min.", "r²SCAN single point, 22 runs (50 atoms): from 7 s to 14 s (both of those: 2×2×2 k-mesh) on 16 vCPUs (AMD EPYC), summing to 4.0 min.", "r²SCAN DFPT permittivity and Born charges with their ground state (10 atoms, 4×4×4 k-mesh, further k-points of its own for the field's response): 25 s on 16 vCPUs (AMD EPYC).", "phono3py, harmonic phonons, after a fit of force constants to given forces (10 atoms, 1,215 q-points): 37 s on 16 vCPUs (Intel Xeon).", "phono3py, phonon Boltzmann transport by relaxation times with three-phonon scattering, after a fit of force constants to given forces (10 atoms, 1,215 q-points): 2.9 min on 16 vCPUs (Intel Xeon).", "Together these used 4.4 vCPU-hours."]}}